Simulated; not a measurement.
{"material": "amorphous Si₄₄Te₅₆", "family": "infrared chalcogenide glasses", "design": {"base": "Te", "second": "Si", "second_percent": 44, "third": null, "third_percent": 0, "fourth": null, "fourth_percent": 0}, "nominal_atomic_percent": {"Si": 44.0, "Te": 56.0}, "method": "One cell of this glass, which learned potentials quenched from the melt and DFT then relaxed. One cell's values scatter about the glass's. The melts were cooled under a load, which was chosen to bring six trial glasses near their measured densities. So fast a quench leaves more disorder than a real glass has, and the composition may really crystallise or unmix. VASP then calculated the cells in r²SCAN+rVV10 at one k-point, without spin. A cell counts as relaxed if no force is over 0.15 eV/Å. A learned potential proposes how the ions follow a strain or a field, and directions in which it slides are pinned. That can leave one cell's modulus a fifth too high. The moduli are Voigt's averages, an upper bound. Neighbours are counted within 0.4 Å of the sum of their covalent radii but not across four-membered rings, and their means are over the atoms. The mean bond length averages each kind of bond's median. The formation energy is from the elements' crystals and molecules, whose runs had their own cutoff and k-meshes, with no correction. The electrons' responses are plain r²SCAN's. The spectrum is of independent electrons on a finer mesh, with the empty bands raised by HSE06's shift. Tauc's line is fitted where α is 100,000 to 400,000 per cm. The index is at 1550 nm, from that spectrum alone. The index leaves out the defects' absorption, below the Tauc gap or under 0.25 eV in r²SCAN. A nearly gapless cell's index can be a fifth from the others'.", "check_against_measurements": {"summary": "Against measurements on chalcogenide films and glasses, this method's mean error, and its root-mean-square error in a change, were: density 3% low and 4% (32 cases, and 1 with no value); Young's modulus 14% low and 20% (32 cases); index 7% high and 11% (18 cases); dielectric constant κ 4% high and 24% (8 cases, and 2 with no value); Tauc gap 22% low and 29% (27 cases). Over amorphous materials of all sorts, they were 1% high and 2% for 50 bond lengths, and 1% high and 13% for 53 coordination numbers. Between like materials the Tauc gap did no better than predicting no change. There were too few cases to judge dielectric constant κ. No formation energy or thermal conductivity was compared.", "properties": {"density": {"bar": "met", "least_change_taken_as_resolved": "10%"}, "Young's modulus": {"bar": "missed, with an error in a change of 20%, against a bar of 13% and 44% for predicting no change", "least_change_taken_as_resolved": "22%"}, "refractive index": {"bar": "missed, with an error in a change of 11%, against a bar of 3.5% and 22% for predicting no change", "least_change_taken_as_resolved": "13%"}, "mean bond length": {"bar": "missed, with an error in a change of 2.7% among films, against a bar of 2% and 22% for predicting no change", "least_change_taken_as_resolved": "4%"}, "mean coordination number": {"bar": "missed, with an error in a change of 13% (15% among films), against a bar of 10% and 69% for predicting no change", "least_change_taken_as_resolved": "17%"}}, "failed": {"Tauc gap, between like materials": "an error in a change of 29%, against a bar of 9% and 24% for predicting no change"}}, "atoms_in_the_cell": {"Si": 44, "Te": 56}, "density_g_per_cm3": 4.21, "youngs_modulus_gpa": 24.8, "mean_coordination": 2.88, "mean_bond_length_angstrom": 2.498, "formation_energy_ev_per_atom": 0.039, "bulk_modulus_gpa": 17.914, "shear_modulus_gpa": 9.769, "failures": [], "structure_from_the_learned_potential": {"cubic_cell_side_angstrom": 14.938, "positions_angstrom": {"Si": [[6.831, 1.702, 7.132], [11.223, 13.449, 8.583], [14.908, 13.689, 10.287], [3.692, 13.4, 10.881], [10.088, 7.486, 0.923], [6.285, 13.358, 13.252], [13.397, 6.859, 5.869], [12.277, 9.877, 6.667], [6.28, 8.031, 6.404], [6.58, 6.782, 1.561], [9.891, 8.535, 12.14], [7.53, 2.735, 5.11], [13.533, 6.855, 8.203], [0.528, 3.023, 0.385], [7.447, 10.533, 0.638], [5.921, 9.008, 1.648], [13.744, 13.69, 2.562], [1.271, 3.838, 13.194], [10.638, 2.183, 7.334], [3.571, 4.497, 13.645], [5.651, 4.677, 2.089], [1.852, 0.571, 3.437], [7.219, 11.196, 13.266], [14.284, 3.761, 7.504], [14.14, 10.451, 5.348], [4.852, 6.398, 13.121], [9.205, 6.896, 13.747], [6.984, 6.108, 14.29], [1.162, 12.154, 8.962], [12.212, 3.446, 8.574], [2.399, 10.275, 9.996], [1.5, 1.027, 1.174], [5.611, 9.863, 12.102], [8.705, 1.554, 8.56], [5.95, 3.702, 10.371], [4.452, 11.235, 10.6], [6.033, 10.349, 3.564], [3.722, 3.897, 0.985], [14.835, 1.151, 9.943], [3.981, 8.614, 13.268], [6.334, 8.362, 10.327], [5.355, 9.045, 8.298], [4.974, 0.405, 4.436], [12.663, 5.156, 14.379]], "Te": [[11.17, 7.971, 5.421], [14.492, 0.334, 4.377], [1.527, 4.737, 1.957], [0.64, 5.517, 8.76], [5.861, 14.63, 11.072], [1.59, 13.335, 12.288], [13.72, 4.459, 5.118], [6.118, 14.339, 6.46], [1.716, 8.921, 12.095], [6.1, 11.391, 8.68], [4.227, 12.718, 14.352], [0.701, 1.663, 7.584], [12.98, 2.844, 0.445], [13.434, 9.269, 8.87], [8.788, 6.39, 2.772], [4.306, 7.618, 4.854], [9.478, 11.059, 12.18], [12.292, 8.438, 12.341], [7.018, 1.234, 3.15], [6.066, 4.76, 4.682], [11.455, 5.76, 9.12], [0.556, 12.241, 6.486], [12.555, 2.017, 10.633], [9.852, 9.979, 1.306], [14.513, 5.679, 12.704], [6.977, 12.372, 2.361], [14.146, 11.175, 2.91], [4.828, 2.741, 8.316], [3.77, 10.364, 4.689], [10.036, 0.033, 13.333], [0.16, 13.962, 0.407], [3.245, 2.275, 4.676], [7.262, 3.745, 0.361], [8.737, 7.751, 9.919], [7.427, 6.033, 7.268], [2.855, 8.672, 8.122], [11.877, 0.074, 6.735], [7.774, 9.708, 5.254], [3.536, 9.07, 0.79], [11.001, 12.888, 14.859], [8.926, 14.125, 9.435], [4.95, 6.112, 10.563], [10.449, 4.76, 13.207], [8.462, 3.34, 10.357], [1.804, 2.278, 11.224], [7.618, 0.076, 14.61], [10.407, 11.451, 7.213], [12.535, 6.959, 1.253], [2.982, 13.889, 8.526], [9.988, 3.364, 5.171], [5.047, 2.734, 12.526], [11.306, 14.253, 2.325], [0.343, 8.222, 4.89], [3.522, 13.574, 3.37], [12.545, 12.829, 10.696], [3.925, 1.338, 0.537]]}}, "structure_relaxed_by_dft": {"cubic_cell_side_angstrom": 14.897, "positions_angstrom": {"Si": [[6.809, 1.704, 7.154], [11.171, 13.366, 8.652], [14.827, 13.592, 10.269], [3.648, 13.355, 10.936], [10.029, 7.467, 0.855], [6.32, 13.364, 13.187], [13.356, 6.821, 5.867], [12.249, 9.853, 6.707], [6.3, 8.158, 6.355], [6.602, 6.857, 1.552], [9.842, 8.442, 12.043], [7.525, 2.688, 5.118], [13.553, 6.805, 8.183], [0.543, 3.021, 0.407], [7.417, 10.561, 0.565], [5.913, 9.053, 1.601], [13.652, 13.673, 2.554], [1.306, 3.773, 13.183], [10.643, 2.137, 7.366], [3.565, 4.486, 13.675], [5.644, 4.796, 2.112], [1.792, 0.599, 3.44], [7.177, 11.176, 13.168], [14.256, 3.698, 7.489], [14.085, 10.443, 5.355], [4.815, 6.37, 13.093], [9.158, 6.838, 13.643], [6.947, 6.119, 14.242], [1.129, 12.085, 8.939], [12.214, 3.395, 8.601], [2.381, 10.248, 9.956], [1.492, 1.036, 1.171], [5.584, 9.828, 12.034], [8.686, 1.553, 8.567], [5.898, 3.694, 10.364], [4.43, 11.221, 10.571], [5.998, 10.415, 3.494], [3.73, 3.917, 1.054], [14.853, 1.085, 9.957], [3.985, 8.579, 13.208], [6.262, 8.325, 10.261], [5.307, 9.072, 8.263], [4.935, 0.41, 4.469], [12.651, 5.114, 14.269]], "Te": [[11.117, 7.927, 5.51], [14.39, 0.368, 4.365], [1.526, 4.717, 2.019], [0.712, 5.469, 8.671], [5.808, 14.628, 11.03], [1.51, 13.196, 12.283], [13.638, 4.422, 5.106], [6.106, 14.293, 6.472], [1.711, 8.863, 12.029], [6.092, 11.399, 8.659], [4.223, 12.734, 14.279], [0.742, 1.611, 7.596], [12.953, 2.843, 0.457], [13.45, 9.21, 8.9], [8.8, 6.407, 2.781], [4.359, 7.642, 4.791], [9.422, 10.947, 12.055], [12.251, 8.326, 12.184], [6.954, 1.234, 3.143], [6.03, 4.714, 4.722], [11.479, 5.714, 9.146], [0.672, 12.154, 6.437], [12.617, 2.036, 10.694], [9.793, 9.944, 1.307], [14.552, 5.633, 12.646], [7.001, 12.418, 2.282], [14.177, 11.199, 2.93], [4.789, 2.742, 8.3], [3.732, 10.392, 4.62], [10.077, 0.028, 13.184], [0.107, 13.959, 0.397], [3.194, 2.259, 4.723], [7.222, 3.771, 0.403], [8.623, 7.653, 9.729], [7.505, 6.111, 7.132], [2.819, 8.707, 8.02], [11.927, 0.019, 6.833], [7.759, 9.863, 5.194], [3.521, 9.054, 0.76], [10.86, 12.778, 14.764], [8.846, 14.07, 9.395], [4.853, 6.093, 10.523], [10.422, 4.705, 13.121], [8.414, 3.395, 10.293], [1.887, 2.138, 11.291], [7.672, 0.132, 14.517], [10.331, 11.349, 7.346], [12.504, 7.013, 1.067], [2.957, 13.839, 8.544], [9.985, 3.313, 5.199], [5.103, 2.737, 12.584], [11.187, 14.084, 2.306], [0.306, 8.194, 4.843], [3.463, 13.548, 3.398], [12.49, 12.764, 10.779], [3.954, 1.331, 0.604]]}}, "run_times": ["melt and quench on a learned NEP in LAMMPS, and an anneal on PET-MAD-S 1.6, 6 runs (100 atoms): 609 to 1,398 s each on 4 vCPUs (AMD EPYC, Intel Xeon).", "r²SCAN+rVV10 relaxation in VASP, 6 runs (100 atoms): 338 to 1,223 s each on 16 vCPUs (AMD EPYC, Intel Xeon).", "r²SCAN response to a field in VASP, 4 runs (100 atoms): 1,578 to 2,339 s each on 16 vCPUs (AMD EPYC, Intel Xeon).", "r²SCAN+rVV10 force constants in VASP, 4 runs (100 atoms): 681 to 853 s each on 16 vCPUs (AMD EPYC, Intel Xeon).", "r²SCAN+rVV10 elastic constants in VASP, 6 runs (100 atoms): 848 to 1,432 s each on 16 vCPUs (AMD EPYC, Intel Xeon).", "HSE06 levels in VASP, 4 runs (100 atoms): 136 to 276 s each on 16 vCPUs (Intel Xeon).", "r²SCAN optical spectrum in VASP, 4 runs (100 atoms): 385 to 719 s each on 16 vCPUs (AMD EPYC, Intel Xeon)."]}